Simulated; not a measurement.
{"formula": "HgBeS2", "space_group": "I-42d", "property": "point defect", "of": {"defect": "F on S's site"}, "method": {"name": "HSE06 supercell at one k-point, with the atoms held where r²SCAN left them after a search in PBEsol, and corrected for its size", "program": "VASP 6.6.1, with our DFT code for the band gap and the permittivities, and pydefect 0.10.1 for the correction"}, "notes": ["Charges from +1 to −3 were calculated, in a supercell of 48 atoms whose images lie 10.1 Å apart. There, at one mean-value k-point, away from Γ, VASP relaxed 19 defect structures with PBEsol, and then, with r²SCAN, the best at each charge that the defect held. A relaxation stops, often at its first step in the second functional, once it is predicted to gain under 4 meV more in the first or 8 meV in the second, and that gain is counted. One that runs out of steps may have up to 50 meV left. The size correction (after Kumagai and Oba) uses a static permittivity of 12.8 to 19.1 by axis.", "VASP then ran HSE06 on four of the defect's structures and on the perfect cell, with the atoms held. Those are the states that were stable in r²SCAN or might become so, and the hybrid hasn't tested any other charge. The valence-band top is the perfect cell's highest level, moved by r²SCAN's step from its k-point to the true top, and the gap of 2.5 eV is HSE06's by our DFT code. These values leave out spin–orbit coupling, which hardly changes the ground state's gap.", "Only the nearest neighbours are listed, so longer bonds may be left out.", "The remaining notes are on the crystal's structure and ground state.", "The gap in r²SCAN is typically 20 to 30% too narrow, by our tests."], "caution": "Some of these results are doubtful; see the notes after them.", "structure": {"cell": {"a": 5.481, "c": 10.228}, "sites": [["Hg", "4a", 0, 0, 0], ["Be", "4b", 0, 0, 0.5], ["S", "8d", 0.3182, 0.25, 0.125]], "relaxed_in": "r²SCAN", "starting_structure": "a calculated one from the Alexandria database"}, "values": {"host_band_gap_eV": 2.5, "stable_charges": [1, -1], "transition_levels": [{"charges": "+1/-1", "above_valence_band_eV": 1.72, "below_conduction_band_eV": 0.77}]}, "ground_state": {"method": "r²SCAN", "program": "our DFT code", "energy_above_hull_meV_per_atom": 45, "magnetic_order": "none"}, "notes_on_the_results": {"notes": ["As the Fermi level rises through the gap, the defect's charge goes from +1 to −1. (+1/−1) lies 1.72 eV above the valence-band top and 0.77 eV below the conduction-band bottom. It takes more than one electron at once (negative U), and there the charge 0 lies 0.44 eV higher.", "Counting from the valence-band top, the study from r²SCAN's energies, in the same gap, has (+1/−1) at 1.58 eV.", "At a charge of +1, it has 2 Be at 1.64 Å, where S had 2 Be at 2.12 Å and 2 Hg at 2.56 Å (of which 2 Hg are now 3.46 Å away), and lies 0.6 Å off the site. At a charge of −1, it has 2 Be at 1.63 Å, where S had 2 Be at 2.12 Å and 2 Hg at 2.56 Å (of which 2 Hg are now 2.94 Å away), and lies 1.0 Å off the site.", "HSE06 often makes so wide a gap too narrow, by a few tenths of an eV or, in the widest, by over 2 eV, so levels may lie further from one edge or both than is given, and one just inside the true gap may be missed."], "on_the_method": {"known_error": "Twenty donors' levels were 0.13 eV from measured ones on average, but the eight deeper than 0.1 eV were 0.3 off and the worst 1.2."}}, "run_times": {"this_property": ["Our DFT code, r²SCAN single point (8 atoms, 75 k-points): 5 s on 4 vCPUs (Intel Xeon).", "Our DFT code, HSE06 single point with band energies (8 atoms, 75 k-points, bands at 1 k-point): 31 s on 16 vCPUs (Intel Xeon).", "Our DFT code, r²SCAN single point with band energies (8 atoms, 147 k-points, bands at 4 k-points): 4 s on 4 vCPUs (AMD EPYC 9R45).", "Our DFT code, r²SCAN DFPT Γ-point phonons, permittivity and Born charges with their ground state (8 atoms, 5×5×5 k-mesh, further k-points of its own for the field's response): 23 s on 16 vCPUs (AMD EPYC).", "Our DFT code, r²SCAN DFPT Γ-point phonons with their ground state (8 atoms, 432 k-points): 28 s on 16 vCPUs (AMD EPYC).", "pydefect, finite-size charge corrections, 28 runs: 1 to 3 s each on 4 vCPUs, summing to 48 s.", "Its runs, timed or not, include those on the perfect crystal, and the semilocal search for the defect's structures."]}}